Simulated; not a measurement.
{"formula": "TiAsTe", "space_group": "Immm", "property": "optical response and colour of a metal", "method": {"name": "r²SCAN", "program": "dft", "known_error": "In our tests on 21 metals, its reflectance near 633 nm missed the measured one by 4 percentage points in the median, but by 19 to 28 in copper, TiN and AuAl₂, and in an earlier test by 38 in VN."}, "notes": ["The spectrum is that of independent particles, without local fields or spin–orbit coupling. The free electrons' damping isn't calculated, but taken as 0.1 eV. The transitions between bands are smeared by 0.1 eV, and their lifetimes, which would smooth peaks and dips, are left out.", "A reflectance is a flat surface's at normal incidence, and the colour is that of its mirror reflection in daylight. They and ε are means over polarisations. The film is free-standing and has that mean ε, and the sunlight is AM1.5G. The sphere is far smaller than the wavelength, and a value for a range is a mean over photon energy. The dip is the lowest clear local minimum from 390 to 750 nm, and its place is only rough.", "The lowest plasmon is taken as the first energy at which ε₁ rises through zero with an ε₂ under 2, or under 5 if that zero is sharp. The strongest peak of energy loss can lie far higher. Over 8 eV ε₁ often grazes zero, so the plasmon can be many eV wide, and another zero could have counted. Its energy hasn't been tested against measurement."], "structure": {"cell": {"a": 3.597, "b": 5.266, "c": 12.853}, "sites": [["Ti", "4i", 0, 0, 0.3823], ["As", "4g", 0, 0.2469, 0], ["Te", "4j", 0.5, 0, 0.2107]], "relaxed_in": "r²SCAN", "starting_structure": "a measured one from the Crystallography Open Database"}, "values": {"unscreened_plasma_energy_of_free_electrons_eV": 1.59, "least_unscreened_plasma_energy_over_polarisations_eV": 1.18, "polarisation_of_plasmon_and_onset": "along a", "lowest_plasmon_eV": 19.31, "interband_onset_eV": null, "reflectance_percent": {"450 nm": 52, "550 nm": 49, "633 nm": 50, "650 nm": 50}, "permittivity_at_633_nm": {"ε1": 8.6, "ε2": 20}, "dip_in_reflectance": {"wavelength_nm": 560, "reflectance_percent": 48}, "interband_ε2": {"0.5 eV": 26, "0.75 eV": 21, "1 eV": 30, "1.25 eV": 43, "1.5 eV": 27, "2 eV": 20, "3 eV": 24, "5 eV": 9.3}, "colour_CIELAB": {"L*": 75, "a*": 2, "b*": -3, "C*": 4}, "sunlight_absorbed_by_an_opaque_piece_percent": 47, "daylight_through_a_10_nm_film_percent": 22, "width_of_hyperbolic_range_eV": 0.0, "absorption_of_a_small_sphere_in_water_um2_per_um3": {"400 to 700 nm": 9.7, "700 to 1350 nm": 3.7}, "mean_interband_ε2_from_800_to_2500_nm": 30}, "ground_state": {"method": "r²SCAN", "program": "dft", "energy_above_hull_meV_per_atom": 14, "magnetic_order": "none"}, "notes_on_the_results": {"notes": ["The free electrons' plasma energy is 1.59 eV (2.0 along a, 1.2 along b and 1.5 along c). The plasmon is given for light polarised along a, where the crystal conducts best. That polarisation's ε₁ first rises through zero at 0.21 eV, but with an ε₂ of 76 that is too damped to count as a plasmon. The lowest zero that is sharp, or has little loss, is the plasmon at 19.31 eV.", "Up to 8 eV, the mean ε₂ of the transitions between bands has local peaks of 50 at 1.2 eV and 24 at 2.9 eV. For light polarised along a, the ε₂ of the transitions between bands is already over 1 at 0.3 eV, the lowest energy that is looked at, so no onset is given. A clear window, in which it stays under 1 just above the plasmon, is looked for only where the plasmon lies under 5 eV.", "At 633 nm, depending on the polarisation, it reflects 49% along a, 52% along b and 47% along c, a contrast of 5 points.", "The absorption of a small sphere of it in water has no strong, clear peak between 0.5 and 5 eV, but rises to 53 μm² per μm³ by 5 eV. The sphere's plasmon needs ε₁ near −3.5 and a small ε₂.", "From 2.89 eV to 4.05 eV, ε₁ is negative for one polarisation and positive for another, and that is the widest of several such stretches. But to count as hyperbolic it has to be larger in size than ε₂ in both, and no such range is 0.05 eV wide. Within that stretch it comes nearest at 3.28 eV, where ε is 3.1 + 14i along a, −1.2 + 22i along b and −3.8 + 20i along c."]}, "run_times": {"this_property": ["r²SCAN single point with independent-particle optics (6 atoms, 480 k-points, 46 empty bands): 32 min on 4 vCPUs (AMD EPYC)."]}}